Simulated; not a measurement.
{"formula": "InAlSe2", "space_group": "I4/mcm", "property": "Seebeck coefficient against doping and temperature", "of": {"carriers": "holes"}, "method": {"name": "Boltzmann equation at a constant relaxation time, on HSE06's bands with spin–orbit coupling, as our own script fitted them to its levels and r²SCAN's", "program": "The DFT code and BoltzTraP2 26.3.1", "known_error": "In our tests on five undoped semimetals at 300 K, it had the wrong sign in two, and missed the measured coefficients by 8 to 79 μV/K, while it gave another, Fe₂VAl, a false gap of about 1 eV. In later tests with the DFT code on ScAs and WSi₂, whose bands overlap by over 1 eV, it had the right signs, and missed their small coefficients by up to 7 μV/K. Our only test on a doped crystal whose bands overlap by over 0.1 eV in r²SCAN was Cu₃SbSe₄, which is really a semiconductor, and there it missed measured coefficients by up to 370 μV/K."}, "notes": ["BoltzTraP2 interpolated the bands from 633 k-points that symmetry leaves distinct, and misses further points near the edges by about 6 meV.", "Each mass is that of one parabolic band with as many holes and the same conductivity or Seebeck coefficient. Those are of the holes alone, and count the undoped crystal's own among them.", "The values without an axis are for grains of all orientations side by side.", "While one sign of carrier conducts, the coefficient depends on how the relaxation time changes with energy, and not on its length. The second set of values has scattering in proportion to the density of states, which in doped crystals missed measurements by more, nearly always falling short, and sometimes had the wrong sign. Among undoped semimetals it had the measured sign in CoSi, NbP, NbAs, TaAs and ScAs, but on r²SCAN's bands not in Fe₂VAl.", "Doping only moves the Fermi level in the static crystal's bands, which is crude at 10²¹ per cm³. Phonon drag and polarons are left out, and whether the crystal can be so doped or so heated isn't calculated."], "caution": "Some of these results are doubtful; see the notes after them.", "values": {"net_doping_per_cm3": [1e+18, 1e+19, 1e+20, 1e+21], "seebeck_coefficient_microvolt_per_K": {"300 K": [2, 3, 9, 35], "600 K": [1, 2, 16, 58], "900 K": [-1, 1, 20, 73]}, "seebeck_coefficient_with_scattering_by_density_of_states_microvolt_per_K": {"300 K": [-19, -18, -9, -5], "600 K": [-55, -53, -39, -12], "900 K": [-74, -74, -68, -23]}, "seebeck_coefficient_by_axis_microvolt_per_K": {"a": {"300 K": [35, 35, 34, 25], "600 K": [58, 59, 63, 50], "900 K": [71, 73, 82, 73]}, "c": {"300 K": [-12, -12, -7, 43], "600 K": [-25, -24, -13, 66], "900 K": [-33, -31, -15, 72]}}, "conductivity_over_relaxation_time_1e18_per_ohm_m_s": {"300 K": [35, 35, 36, 88], "600 K": [37, 37, 38, 85], "900 K": [41, 41, 41, 82]}, "conductivity_over_relaxation_time_by_axis_1e18_per_ohm_m_s": {"a": {"300 K": [16, 17, 21, 63], "600 K": [17, 17, 22, 61], "900 K": [18, 19, 22, 59]}, "c": {"300 K": [72, 71, 66, 140], "600 K": [76, 75, 70, 130], "900 K": [85, 84, 79, 130]}}, "undoped_seebeck_coefficient_microvolt_per_K": {"300 K": 2, "600 K": 0, "900 K": -2}, "undoped_seebeck_coefficient_with_scattering_by_density_of_states_microvolt_per_K": {"300 K": -19, "600 K": -55, "900 K": -74}, "undoped_seebeck_coefficient_by_axis_microvolt_per_K": {"a": {"300 K": 35, "600 K": 58, "900 K": 71}, "c": {"300 K": -12, "600 K": -25, "900 K": -33}}, "undoped_conductivity_over_relaxation_time_1e18_per_ohm_m_s": {"300 K": 35, "600 K": 37, "900 K": 41}, "undoped_conductivity_over_relaxation_time_by_axis_1e18_per_ohm_m_s": {"a": {"300 K": 16, "600 K": 17, "900 K": 18}, "c": {"300 K": 72, "600 K": 76, "900 K": 85}}, "undoped_carriers_of_each_sign_per_cm3": {"300 K": 1.1e+20, "600 K": 1.2e+20, "900 K": 1.4e+20}, "fermi_level_below_the_valence_band_top_eV": {"300 K": [0.15, 0.15, 0.2, 0.48], "600 K": [0.14, 0.14, 0.19, 0.47], "900 K": [0.12, 0.13, 0.18, 0.44]}, "conductivity_mass_in_electron_masses": {"300 K": [0.36, 0.36, 0.37, 0.36], "600 K": [0.37, 0.37, 0.38, 0.38], "900 K": [0.38, 0.38, 0.38, 0.4]}, "seebeck_mass_in_electron_masses": {"300 K": [0.56, 0.56, 0.58, 1.5], "600 K": [0.62, 0.62, 0.67, 1.3], "900 K": [0.75, 0.75, 0.81, 1.2]}, "highest_power_factor_over_relaxation_time_1e10_W_per_m_K2_s": {"300 K": 10, "600 K": 29, "900 K": 43}, "doping_at_that_power_factor_per_cm3": {"300 K": 1e+21, "600 K": 1e+21, "900 K": 1e+21}, "seebeck_coefficient_at_that_power_factor_microvolt_per_K": {"300 K": 35, "600 K": 58, "900 K": 73}, "overlap_of_these_bands_eV": 0.61}, "structure": {"cell": {"a": 8.172, "c": 6.008}, "sites": [["In", "4c", 0, 0, 0], ["Al", "4b", 0, 0.5, 0.25], ["Se", "8h", 0.1608, 0.6608, 0]], "relaxed_in": "r²SCAN+rVV10", "starting_structure": "a calculated one from the Open Quantum Materials Database"}, "ground_state": {"method": "r²SCAN+rVV10", "program": "dft", "energy_above_hull_meV_per_atom": 0, "magnetic_order": "none"}, "notes_on_the_results": {"notes": ["The bands are r²SCAN's, corrected by a fit to HSE06's own levels at 48 k-points. Near the edges the fit misses a point that is left out of it by about 12 meV, on average.", "The bands have an overlap of 0.61 eV, against an overlap of 0.60 eV in r²SCAN with spin–orbit coupling. A narrow gap or an overlap can change much with the method, and these results with it.", "Within 0.3 eV of their top, the valence bands have maxima at a point near k = (0, 0, 0.38) (2 valleys). Here k is in the reciprocal axes of the conventional cell. Valleys with a barrier of under 15 meV between them count as one.", "If the real crystal has a gap, even HSE06 may leave it too narrow or closed, since the structure was relaxed without one, which can move the bonds that set it.", "The undoped crystal's own electrons and holes change the coefficient by 10 μV/K or more up to 10²⁰ per cm³ at 300 K, up to 10²¹ at 600 K and up to 10²¹ at 900 K, and the second set's often at heavier doping and lower temperature too. Those values, of which some even have their sign reversed, hang on the overlap, and on giving electrons and holes the same relaxation time.", "The undoped values hang on the overlap, and the coefficient above all on the assumption that electrons and holes have the same relaxation time. At 300 K the two sets disagree even in its sign, so the bands alone don't settle it.", "The highest power factor is sought among the dopings of 10¹⁷ to 10²¹ per cm³ that give the coefficient the carriers' own sign, and leave the Fermi level within 0.5 eV of the overlap. At 300, 600 and 900 K it is still rising at one of those limits. At 300, 600 and 900 K its coefficient is under 100 μV/K in size, so the carriers' own conduction of heat would leave a poor thermoelectric.", "The remaining notes are on the crystal's structure and ground state.", "An estimate puts this formula's other structure higher. It rests on a stored DFT result in the DFT code's r²SCAN, shifted by a fit to the scale of the DFT code's r²SCAN+rVV10. Only the shift depends on a structure that a learned potential relaxed."]}, "run_times": {"this_property": ["r²SCAN single point, 2 runs (8 atoms): 6 s (45 k-points) and 9 s (8×8×8 k-mesh) on 4 vCPUs (AMD EPYC).", "r²SCAN single point with band energies, 2 runs (8 atoms, 256 k-points): 8 s (bands at 146 k-points) and 12 s (bands at 354 k-points) on 16 vCPUs (AMD EPYC).", "r²SCAN single point with band energies, 2 runs (8 atoms, 256 k-points): 9 s (bands at 7 k-points) and 11 s (bands at 13 k-points) on 4 vCPUs (AMD EPYC).", "r²SCAN+SOC single point with band energies, 9 runs (8 atoms, 256 k-points): from 9 s (bands at 6 k-points) to 33 s (bands at 127 k-points) on 16 vCPUs (AMD EPYC), summing to 3.1 min.", "Gaussian-process model of a hybrid's correction to the bands, 4 runs: 2 s each on 4 vCPUs (AMD EPYC), summing to 8 s.", "HSE06+SOC single point with band energies, 3 runs (8 atoms, 3×3×3 k-mesh, light settings): from 63 s (bands at 12 k-points) to 72 s (bands at 18 k-points) on 16 vCPUs (AMD EPYC), summing to 3.4 min.", "BoltzTraP2, band interpolation and Boltzmann transport (8 atoms, 4 bands, 633 irreducible k-points): 16 s on 4 vCPUs (AMD EPYC).", "BoltzTraP2, band interpolation and search for valleys (8 atoms, 4 bands, 633 irreducible k-points): 13 s on 4 vCPUs (AMD EPYC).", "Together these used 1.9 vCPU-hours."]}}